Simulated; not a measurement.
{"formula": "Hf4C2BiTe", "space_group": "P-6m2", "property": "Bader charges", "method": {"name": "r²SCAN, with Bader's analysis of the density", "program": "our DFT code", "known_error": "In our tests on over 100 crystals, our DFT code's and VASP's mean charges of an element differed by 0.01 e in the median, and by about 0.3 e at most, in perchlorates, where our DFT code's match a calculation with all the electrons."}, "notes": ["A Bader charge is not an oxidation state: in a salt it's usually smaller, and in an alloy it also counts how the atoms share the space.", "Our own script averages the atoms' charges, and gives any maximum of the density on a bond between two like atoms of a non-metal or metalloid to those atoms.", "Electrons between the atoms, as in an electride, count as an atom's unless the density has a maximum there.", "The values leave out spin–orbit coupling."], "values": {"mean_charges_e": {"Hf": 1.69, "C": -2.3, "Bi": -1.0, "Te": -1.17}, "mean_basin_volumes_Å3": {"Hf": 13.6, "C": 15.2, "Bi": 30.0, "Te": 27.7}}, "structure": {"cell": {"a": 3.484, "c": 13.578}, "sites": [["Hf", "2g", 0, 0, 0.3428], ["Hf", "2h", "1/3", "2/3", 0.1722], ["C", "2i", "2/3", "1/3", 0.2565], ["Bi", "1a", 0, 0, 0], ["Te", "1d", "1/3", "2/3", 0.5]], "relaxed_in": "r²SCAN", "starting_structure": "a calculated one from the Open Quantum Materials Database"}, "ground_state": {"method": "r²SCAN", "program": "our DFT code", "energy_above_hull_meV_per_atom": 33, "magnetic_order": "none"}, "run_times": {"this_property": ["Our DFT code, r²SCAN single point with Bader charges (8 atoms, 784 k-points): 42 s on 4 vCPUs (AMD EPYC)."]}}